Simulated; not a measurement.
{"material": "amorphous Sr₀.₈Dy₀.₂O₁.₁ on GaN", "family": "amorphous insulators on GaN and silicon carbide", "design": {"channel": "GaN", "host": "Sr", "guest": "Dy", "share": 0.2, "nitrogen": 0}, "what": "one cell of amorphous Sr₀.₈Dy₀.₂O₁.₁", "formula": "Dy10Sr40O55", "method": "Quenched from the melt with the learned potential PET-MAD, which also gave the vibrations, and relaxed with its cell in r²SCAN (our DFT code). The gap with vibrations is from one snapshot, so its difference from the gap at rest is noisy. A gap is at Γ. It passes over one filled level for every 20 anions, and up to as many empty ones that are spread over fewer than ten atoms. Our DFT code is version 0.2.0, and VASP is version 6.6.1, in our patched build r10. PET-MAD gives forces in two ways, as the gradient of its energy and by a quicker direct prediction, which needn't agree with it. This cell was quenched with the gradient, and the glasses in the method's own check against measurements with the direct forces. The optical permittivity is from r²SCAN in VASP.", "check_against_measurements": {"summary": "Barriers for holes were compared with 18 photoemission values from three groups, mostly of simple oxides on GaN. A change of insulator within one group's values was 0.63 eV off, against 1.03 eV for predicting no change, but among the metal oxides alone it was hardly better than predicting no change. Barriers for electrons failed the same check (1.6 eV off, no better than no change), and oxynitrides, the interface's own dipole and the other properties are unchecked.", "properties": {"barrier for holes": {"bar": "missed, with an error in a change of 0.63 eV, where 0.5 was allowed and predicting no change gives 1.03", "least_change_taken_as_resolved": "0.65 eV"}}, "failed": {"barrier for electrons": "an error in a change of 1.63 eV, against a bar of 0.50 and 1.60 for predicting no change"}}, "known_limit": "Against 12 measured cases on GaN and SiC, ten of this method's conduction edges were within about 0.8 eV, as often high as low. MgO's was about 3 eV too low, and that of an oxide of Al and Ti 1.5 eV too high. So a change in the barrier for electrons between insulators was no better than predicting none. Where our DFT code holds a lanthanide's 4f shell in the core, it uses pslibrary's PAW files with an added f projector. That projector was set by agreement with VASP, so a repeat in VASP isn't wholly independent.", "caveats": ["The learned potential treated Dy as Y. DFT has Dy with its 4f shell in the core, so the edges leave out any 4f levels.", "By our own rule, a cell is partly crystallised if its cations' strongest Bragg peak is over half a perfect crystal's. Glassy ones have 0.15 to 0.4 of it, and some lie between.", "The hybrid's gaps of these glasses can miss those of real films by about 2 eV either way. Silica's is 9.9 eV against a measured 8.9 (Afanas'ev and Stesmans, 2000), and MgO's barriers on GaN are 2.3 eV for holes and 0.1 for electrons, against a measured 1.2 and 2.8 (Supardan and colleagues, 2019)."], "quench_ps": 13.8, "partly_crystallised": false, "density_g_cm3": 5.016, "optical_permittivity_zz": 3.355, "gap_ev": {"r2scan": 2.884, "hse06": 3.834, "dielectric_dependent_pbe0": 4.966, "dielectric_dependent_pbe0_with_vibrations": 4.54}, "cations": {"Dy": {"anions_around": 5.0, "median_bond_angstrom": 2.231}, "Sr": {"anions_around": 5.25, "median_bond_angstrom": 2.511}}, "largest_force_left_ev_angstrom": 0.03, "structure_from_learned_potential": {"lattice_angstrom": [[12.6, 0.0, 0.0], [0.0, 12.6, 0.0], [0.0, 0.0, 12.6]], "sites_fractional": [["O", 0.0146, 0.9575, 0.8368], ["O", 0.1174, 0.2262, 0.1814], ["O", 0.5205, 0.8821, 0.8774], ["Sr", 0.3861, 0.4633, 0.8759], ["O", 0.1908, 0.9126, 0.1134], ["O", 0.2517, 0.0113, 0.8866], ["Sr", 0.3406, 0.368, 0.6181], ["Sr", 0.6046, 0.7814, 0.2305], ["Sr", 0.2828, 0.6509, 0.7088], ["O", 0.4814, 0.8206, 0.3881], ["Sr", 0.6013, 0.5013, 0.1332], ["O", 0.949, 0.8248, 0.5745], ["O", 0.305, 0.2574, 0.4641], ["Sr", 0.389, 0.6582, 0.4355], ["Sr", 0.6131, 0.9125, 0.4836], ["O", 0.3893, 0.2256, 0.2107], ["Dy", 0.1333, 0.8897, 0.9504], ["Sr", 0.0717, 0.5096, 0.6331], ["O", 0.6537, 0.0764, 0.1627], ["O", 0.2982, 0.0407, 0.3165], ["Dy", 0.5836, 0.979, 0.0229], ["Sr", 0.9508, 0.2528, 0.0456], ["Sr", 0.3721, 0.1688, 0.8192], ["Sr", 0.8609, 0.4685, 0.851], ["O", 0.7123, 0.5671, 0.78], ["O", 0.2503, 0.6937, 0.3016], ["Sr", 0.35, 0.8928, 0.7804], ["O", 0.2349, 0.9147, 0.6135], ["O", 0.4628, 0.0479, 0.6931], ["O", 0.6148, 0.3926, 0.2958], ["Dy", 0.7926, 0.9955, 0.2141], ["O", 0.9712, 0.6, 0.759], ["O", 0.4726, 0.4866, 0.5081], ["O", 0.0073, 0.7763, 0.0085], ["Sr", 0.9745, 0.2684, 0.3115], ["O", 0.7418, 0.8791, 0.3408], ["Dy", 0.6061, 0.9775, 0.7561], ["O", 0.1902, 0.5889, 0.0869], ["O", 0.7306, 0.3262, 0.6416], ["Dy", 0.333, 0.5764, 0.1824], ["O", 0.9649, 0.105, 0.6264], ["O", 0.1958, 0.7663, 0.8409], ["O", 0.1943, 0.6327, 0.5372], ["Sr", 0.8038, 0.6864, 0.6648], ["Sr", 0.9404, 0.0184, 0.4492], ["Dy", 0.4476, 0.2876, 0.0638], ["Dy", 0.8396, 0.7554, 0.991], ["O", 0.0271, 0.3977, 0.4556], ["Sr", 0.3498, 0.0587, 0.5245], ["O", 0.9835, 0.6136, 0.2748], ["Sr", 0.7103, 0.2565, 0.2137], ["O", 0.4877, 0.6133, 0.2611], ["Sr", 0.1917, 0.3838, 0.0952], ["Sr", 0.5888, 0.1976, 0.5965], ["O", 0.7855, 0.5908, 0.5012], ["O", 0.2259, 0.2112, 0.6942], ["Sr", 0.6327, 0.5522, 0.3896], ["Sr", 0.1314, 0.0419, 0.7171], ["O", 0.9743, 0.3484, 0.6873], ["O", 0.0883, 0.1355, 0.3957], ["Sr", 0.5968, 0.7158, 0.8174], ["Sr", 0.649, 0.2311, 0.8925], ["Sr", 0.8505, 0.42, 0.529], ["Dy", 0.8539, 0.2179, 0.7065], ["O", 0.8688, 0.3621, 0.1816], ["O", 0.7318, 0.8692, 0.0771], ["O", 0.2728, 0.4437, 0.2726], ["O", 0.6642, 0.8404, 0.6632], ["Sr", 0.0954, 0.7433, 0.1859], ["O", 0.7231, 0.089, 0.6723], ["Dy", 0.8711, 0.5344, 0.1764], ["Sr", 0.4959, 0.0724, 0.2766], ["O", 0.734, 0.6216, 0.2323], ["Sr", 0.5881, 0.4733, 0.6744], ["O", 0.4803, 0.1323, 0.9835], ["O", 0.8488, 0.2254, 0.8789], ["O", 0.8282, 0.8118, 0.833], ["Sr", 0.0742, 0.024, 0.2206], ["Sr", 0.8501, 0.9452, 0.6876], ["O", 0.0426, 0.4033, 0.9678], ["O", 0.4215, 0.4693, 0.068], ["Sr", 0.0969, 0.2432, 0.5523], ["O", 0.5313, 0.0857, 0.458], ["Sr", 0.0211, 0.7802, 0.7542], ["O", 0.4548, 0.6057, 0.7644], ["O", 0.6814, 0.046, 0.8949], ["O", 0.6166, 0.3277, 0.0501], ["O", 0.0184, 0.8736, 0.331], ["O", 0.8436, 0.1264, 0.3221], ["Sr", 0.3192, 0.0524, 0.0667], ["Sr", 0.4336, 0.3709, 0.3533], ["Sr", 0.1345, 0.3228, 0.8253], ["Sr", 0.1315, 0.8127, 0.486], ["O", 0.4825, 0.3238, 0.7489], ["Dy", 0.239, 0.1996, 0.3142], ["Sr", 0.8697, 0.7369, 0.3814], ["O", 0.922, 0.0562, 0.1057], ["O", 0.465, 0.926, 0.1422], ["Sr", 0.134, 0.5353, 0.3681], ["Sr", 0.861, 0.0157, 0.9369], ["Sr", 0.3336, 0.8634, 0.2615], ["O", 0.2256, 0.4743, 0.7499], ["Sr", 0.077, 0.5964, 0.9409], ["O", 0.8619, 0.5851, 0.0118], ["O", 0.302, 0.299, 0.9545]]}, "structure_after_r2scan": {"lattice_angstrom": [[12.586, 0.237, -0.143], [0.237, 12.464, 0.047], [-0.143, 0.047, 12.688]], "sites_fractional": [["O", 0.0175, 0.9629, 0.8322], ["O", 0.1165, 0.2268, 0.1818], ["O", 0.5304, 0.8792, 0.8832], ["Sr", 0.3869, 0.4609, 0.8759], ["O", 0.1919, 0.9141, 0.1131], ["O", 0.254, 0.0097, 0.8867], ["Sr", 0.3385, 0.3663, 0.6179], ["Sr", 0.6045, 0.7837, 0.2318], ["Sr", 0.2787, 0.6539, 0.7068], ["O", 0.4819, 0.8202, 0.3915], ["Sr", 0.5908, 0.5016, 0.1346], ["O", 0.9519, 0.8236, 0.5703], ["O", 0.3078, 0.2516, 0.4664], ["Sr", 0.3885, 0.6588, 0.4368], ["Sr", 0.6155, 0.9061, 0.4869], ["O", 0.3858, 0.2217, 0.2109], ["Dy", 0.1366, 0.8913, 0.9494], ["Sr", 0.0695, 0.5101, 0.6328], ["O", 0.6537, 0.0773, 0.1664], ["O", 0.3012, 0.036, 0.3185], ["Dy", 0.5864, 0.9821, 0.0258], ["Sr", 0.9523, 0.2566, 0.0457], ["Sr", 0.3756, 0.1649, 0.8206], ["Sr", 0.8664, 0.4668, 0.8504], ["O", 0.7148, 0.563, 0.7731], ["O", 0.2442, 0.6969, 0.3066], ["Sr", 0.3593, 0.8879, 0.7871], ["O", 0.2421, 0.9023, 0.6167], ["O", 0.4668, 0.041, 0.6975], ["O", 0.6092, 0.3886, 0.2925], ["Dy", 0.7966, 0.9932, 0.2132], ["O", 0.9728, 0.6014, 0.7609], ["O", 0.473, 0.484, 0.5067], ["O", 0.007, 0.7848, 0.0041], ["Sr", 0.9749, 0.2724, 0.3101], ["O", 0.7392, 0.8817, 0.3398], ["Dy", 0.6144, 0.9715, 0.7619], ["O", 0.1786, 0.5894, 0.0967], ["O", 0.7283, 0.3244, 0.6316], ["Dy", 0.3251, 0.5753, 0.1879], ["O", 0.9669, 0.1077, 0.6232], ["O", 0.197, 0.7648, 0.8447], ["O", 0.1897, 0.629, 0.5369], ["Sr", 0.8021, 0.6876, 0.6643], ["Sr", 0.9418, 0.0224, 0.4463], ["Dy", 0.446, 0.2849, 0.0667], ["Dy", 0.8412, 0.7636, 0.985], ["O", 0.0257, 0.3993, 0.4555], ["Sr", 0.3544, 0.0489, 0.5244], ["O", 0.9777, 0.619, 0.2733], ["Sr", 0.7132, 0.2569, 0.2073], ["O", 0.481, 0.6188, 0.2608], ["Sr", 0.1941, 0.382, 0.0968], ["Sr", 0.5874, 0.1943, 0.599], ["O", 0.7831, 0.596, 0.4985], ["O", 0.2272, 0.2097, 0.6947], ["Sr", 0.6304, 0.5504, 0.3854], ["Sr", 0.1384, 0.0384, 0.7156], ["O", 0.9708, 0.3506, 0.6861], ["O", 0.0914, 0.1347, 0.3962], ["Sr", 0.5967, 0.7083, 0.818], ["Sr", 0.6468, 0.2361, 0.8883], ["Sr", 0.8488, 0.4206, 0.5272], ["Dy", 0.8537, 0.2207, 0.7052], ["O", 0.8671, 0.3678, 0.1777], ["O", 0.7389, 0.8734, 0.08], ["O", 0.2726, 0.4421, 0.2774], ["O", 0.6558, 0.8307, 0.6651], ["Sr", 0.0883, 0.748, 0.1862], ["O", 0.7266, 0.0876, 0.681], ["Dy", 0.8677, 0.5411, 0.1717], ["Sr", 0.4994, 0.0676, 0.2803], ["O", 0.7247, 0.617, 0.2267], ["Sr", 0.5861, 0.471, 0.6719], ["O", 0.4777, 0.1301, 0.9872], ["O", 0.8472, 0.2331, 0.8764], ["O", 0.8298, 0.8211, 0.8272], ["Sr", 0.0739, 0.0273, 0.2192], ["Sr", 0.8618, 0.9511, 0.6844], ["O", 0.0448, 0.4029, 0.9667], ["O", 0.4089, 0.4678, 0.0719], ["Sr", 0.0963, 0.2419, 0.5526], ["O", 0.532, 0.0817, 0.4625], ["Sr", 0.0229, 0.7798, 0.7545], ["O", 0.4525, 0.6054, 0.7658], ["O", 0.6808, 0.0503, 0.9004], ["O", 0.6101, 0.3307, 0.0449], ["O", 0.0113, 0.8792, 0.3276], ["O", 0.8469, 0.1299, 0.3169], ["Sr", 0.3186, 0.0547, 0.0681], ["Sr", 0.4342, 0.3625, 0.3572], ["Sr", 0.138, 0.3223, 0.8256], ["Sr", 0.1334, 0.8115, 0.4816], ["O", 0.4849, 0.3206, 0.75], ["Dy", 0.24, 0.1966, 0.3169], ["Sr", 0.8712, 0.74, 0.3865], ["O", 0.9205, 0.0615, 0.104], ["O", 0.4687, 0.9258, 0.1433], ["Sr", 0.1306, 0.5355, 0.3681], ["Sr", 0.8631, 0.022, 0.9345], ["Sr", 0.3362, 0.8596, 0.2565], ["O", 0.2277, 0.4726, 0.7485], ["Sr", 0.0733, 0.598, 0.9446], ["O", 0.8652, 0.5924, 0.0075], ["O", 0.3025, 0.2974, 0.9537]]}, "run_times": ["r²SCAN and HSE06 on the channel's crystal in our DFT code (4 atoms): 11 s on 16 vCPUs (Intel Xeon).", "melt and quench of the insulator on the channel with PET-MAD, 10 runs (282 atoms): 1,209 to 2,496 s each on 16 vCPUs (AMD EPYC).", "r²SCAN relaxation of the stack in our DFT code, 10 runs (372 atoms): 518 to 2,574 s each on 16 vCPUs (Intel Xeon).", "melt, quench and vibrations of the glass with PET-MAD, on its energy's gradient, 6 runs (105 atoms): 2,840 to 3,550 s each on 4 vCPUs (AMD EPYC).", "r²SCAN relaxation of the glass in our DFT code, 6 runs (105 atoms): 132 to 466 s each on 16 vCPUs (AMD EPYC).", "levels of the glass in our DFT code, once with HSE06 and twice with dielectric-dependent PBE0, 6 runs (105 atoms): 317 to 473 s each on 16 vCPUs (AMD EPYC, Intel Xeon)."]}